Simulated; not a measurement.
{"formula": "Ba3CaSe4", "space_group": "Cmmm", "property": "effective masses", "method": {"name": "r²SCAN+rVV10 without spin–orbit coupling or phonons, as the bare bands' conductivity masses, averaged over each edge's carriers at 300 K", "program": "The DFT code and BoltzTraP2 26.3.1", "known_error": "In our tests against HSE06 with spin–orbit coupling, r²SCAN's mean masses were 8% off for the electrons of 12 semiconductors and 13% off for the holes of nine, which were mostly too light."}, "notes": ["A carrier's mass is the harmonic mean over directions.", "The distance to the next band is the least at one k-point, among the states within 0.1 eV of the edge.", "Coordinates of k are in the reciprocal axes of the conventional cell.", "The remaining notes are on the crystal's structure and ground state.", "The gap in r²SCAN+rVV10 is typically 20 to 30% too narrow, by our tests."], "structure": {"cell": {"a": 9.125, "b": 12.893, "c": 4.561}, "sites": [["Ba", "2a", 0, 0, 0], ["Ba", "4f", 0.25, 0.25, 0.5], ["Ca", "2b", 0.5, 0, 0], ["Se", "4h", 0.2667, 0, 0.5], ["Se", "4i", 0, 0.2593, 0]], "relaxed_in": "r²SCAN+rVV10", "starting_structure": "a calculated one from the Alexandria database"}, "values": {"electron_mass_mₑ": 0.46, "electron_masses_by_direction_mₑ": {"along b": 0.38, "along c": 0.5, "along a": 0.51}, "electron_density_of_states_mass_mₑ": 0.59, "effective_density_of_conduction_states_at_300_K_per_cm3": 1.1e+19, "conduction_bottom_at": "zone-boundary point k = (0, 1, 0.5)", "distance_to_the_next_conduction_band_eV": 0.07, "hole_mass_mₑ": 0.77, "hole_masses_by_direction_mₑ": {"along b": 0.72, "along c": 0.78, "along a": 0.8}, "hole_density_of_states_mass_mₑ": 1.9, "effective_density_of_valence_states_at_300_K_per_cm3": 6.7e+19, "valence_top_at": "Γ", "distance_to_the_next_valence_band_eV": 0.0}, "ground_state": {"method": "r²SCAN+rVV10", "program": "dft", "energy_above_hull_meV_per_atom": 47, "magnetic_order": "none"}, "notes_on_the_results": {"notes": ["Two bands meet at the valence top, to within 5 meV."]}, "run_times": {"this_property": ["r²SCAN+rVV10 single point with band energies (8 atoms, 32 k-points, bands at 48 k-points): 17 s on 4 vCPUs (AMD EPYC).", "r²SCAN+rVV10 single point with band energies, 5 runs (8 atoms, 32 k-points): from 13 s (bands at 260 k-points) to 17 s (bands at 320 k-points) on 16 vCPUs, summing to 74 s.", "BoltzTraP2, band interpolation and Boltzmann transport (8 atoms, 7 bands, 787 irreducible k-points): 30 s on 4 vCPUs (AMD EPYC).", "Together these used 23 vCPU-minutes."]}}